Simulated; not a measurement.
{"formula": "Sc2O3", "space_group": "Ia-3", "property": "the gap's shift by zero-point motion and by warming, and its slope", "method": {"name": "the gap with temperature, starting from the crystal as relaxed in r²SCAN", "program": "VASP 6.6.1; our DFT code; the learned potential PET-OMAD; the learned potential PET-MAD", "settings": {"functional": "r2SCAN"}, "run_in": "r²SCAN", "by_quantity": ["band gap: r²SCAN's gap plus its shift to 300 K, by r²SCAN's harmonic phonons, and in part a learned potential's expansion of a structure that it relaxed and DFT didn't", "slope of the gap with temperature, zero-point shift of the gap: r²SCAN's harmonic phonons, and in part a learned potential's expansion of a structure that it relaxed and DFT didn't"], "in_general": "Second-order perturbation theory (Allen, Heine and Cardona, non-adiabatic) shifts the ground state's band edges by PBEsol's or r²SCAN's harmonic phonons, corrected for long polar waves. Thermal expansion comes from a learned potential, which relaxes the crystal itself, and its effect from the ground state's method. Anharmonicity, spin–orbit coupling and excitons are omitted. PBE's zero-point shifts mostly lie within 25% of measured ones (Miglio and others, 2020), and slopes are usually too gentle. A run that names no functional takes r²SCAN where the tool allows that for the crystal, and otherwise PBEsol. In our tests on 15 crystals, r²SCAN's zero-point shifts were 40% over measured ones at the median. PBEsol's shifts are ABINIT's or Quantum ESPRESSO 7.5's, with our own pseudopotentials. r²SCAN's are VASP's, from displaced supercells. Our scripts join the sums and work out α, the expansion, supercells' force constants and, outside ABINIT, the longest waves."}, "caution": "Some of these results are doubtful; see the notes after them.", "values": {"zero-point_shift_of_the_gap_with_r²SCAN's_phonons_in_meV": -496, "shift_of_the_gap_at_300_K_from_the_static_crystal's_with_r²SCAN's_phonons_in_meV": -544, "change_of_the_gap_with_temperature_near_300_K_with_r²SCAN's_phonons_in_meV/K": -0.378, "change_of_the_gap_with_temperature_near_300_K_at_a_fixed_lattice_with_r²SCAN's_phonons_in_meV/K": -0.342, "zero-point_shift_of_the_gap_at_a_fixed_lattice_with_r²SCAN's_phonons_in_meV": -483, "shift_of_the_gap_at_300_K_at_a_fixed_lattice_with_r²SCAN's_phonons_in_meV": -525, "band_gap_at_300_K_with_r²SCAN's_phonons_in_eV": 3.89, "Fröhlich_coupling_α_of_the_more_strongly_coupled_carrier_with_r²SCAN's_phonons": 3.9}, "structure": {"cell": {"a": 9.836}, "sites": [["Sc", "8a", 0, 0, 0], ["Sc", "24d", 0.2859, 0, 0.25], ["O", "48e", 0.0955, 0.1415, 0.6311]], "relaxed_in": "r²SCAN", "starting_structure": "a measured one from the Crystallography Open Database"}, "notes_on_the_results": {"notes": ["The gap with temperature, by the non-adiabatic theory of Allen, Heine and Cardona in VASP, with r²SCAN's electrons and harmonic phonons in the ground state's own cell. Between the ground state's band edges this calculation has a gap of 4.44 eV.", "At a fixed lattice, zero-point motion moves the valence edge (at Γ) by +292 meV and the conduction edge (at Γ) by −192, and so the gap by −483. At 300 K these are +323, −202 and −525 meV.", "For comparison, the long-range field of polar phonons alone would bind a hole by 338 meV (α = 3.9, with ⟨√m⟩² = 3.4 electron masses), and an electron by 195 meV (α = 2.3, with ⟨√m⟩² = 1.1 electron masses). That is Fröhlich's αħω, with ε∞ = 4.3, ε₀ = 14.9 and a mean polar phonon of 87 meV. The Born charges and ε∞ are by perturbation theory in our DFT code, with r²SCAN.", "The phonons' mean energy is 48 meV. The atoms' root mean square displacements along one axis at 0 and 300 K are, in pm: O 5.3 and 7.3; Sc 4.0 and 6.7.", "The thermal expansion is by the quasi-harmonic approximation to first order, in the learned potential PET-OMAD, on a structure that the potential relaxed and DFT didn't. Put on the ground state's own cell, it changes the volume by +0.80% at 0 K and +1.14% at 300 K. In r²SCAN that moves the gap by −13 and −18 meV, with a slope of −0.036 meV/K near 300 K. A second learned potential, PET-MAD, gives its own expansion, likewise of a structure that it relaxed, by which the gap in r²SCAN moves by −13 and −19 meV, with a slope of −0.038 meV/K. Such potentials' expansions are typically 10 to 20% off measurement.", "In all, the gap lies −496 meV from the static crystal's at 0 K, and −544 meV at 300 K. Near 300 K it changes by −0.378 meV/K: −0.342 by vibrations and −0.036 by expansion. With r²SCAN's static gap of 4.44 eV, that leaves 3.89 eV at 300 K.", "The phonons were calculated in one supercell, of 40 atoms and with one wave vector for its electrons, and interpolated to a mesh of 10×10×10, with a correction for longer polar waves. Halving that mesh moves the shifts at 0 and 300 K by 2 and 10 meV, and the slope by 0.09 meV/K, so they are rough. The sum's broadening, of 20 meV, makes the polar phonons' part of the slope a tenth or two too steep."], "on_the_method": {"caveats": ["The phonons were calculated in one supercell, of 40 atoms and with one wave vector for its electrons, and interpolated to a mesh of 10×10×10, with a correction for longer polar waves. Halving that mesh moves the shifts at 0 and 300 K by 2 and 10 meV, and the slope by 0.09 meV/K, so they are rough.", "A second learned potential, PET-MAD, gives its own expansion, likewise of a structure that it relaxed, by which the gap in r²SCAN moves by −13 and −19 meV, with a slope of −0.038 meV/K. Such potentials' expansions are typically 10 to 20% off measurement."]}}, "run_times": {"this_calculation": ["Our DFT code, r²SCAN single point (40 atoms, 3×3×3 k-mesh): 13 s on 4 vCPUs (Intel Xeon).", "Our DFT code, r²SCAN single point, 7 runs (40 atoms, 5×5×5 k-mesh): 6 to 12 s each on 16 vCPUs, summing to 68 s.", "Our DFT code, r²SCAN DFPT permittivity and Born charges with their ground state (40 atoms, 3×3×3 k-mesh): 2.2 min on 16 vCPUs (Intel Xeon).", "The learned potential PET-OMAD, relaxation, and quasi-harmonic phonons in supercells (40-atom unit cell): 2.3 min on 16 vCPUs (AMD EPYC).", "Our DFT code, r²SCAN single point with band energies, 7 runs (40 atoms, 3×3×3 k-mesh, bands at 8 k-points): 6 to 14 s each on 16 vCPUs, summing to 77 s.", "The learned potential PET-MAD, relaxation, and quasi-harmonic phonons in supercells (40-atom unit cell): 3.3 min on 16 vCPUs (AMD EPYC)."]}}